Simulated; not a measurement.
{"formula": "BaPd2Cu3", "space_group": "P6/mmm", "property": "plasma frequency and Fermi velocity", "method": {"name": "r²SCAN", "program": "The DFT code and BoltzTraP2 26.3.1", "known_error": "In our tests on 28 metals, its plasma frequencies missed the measured ones by 13% in the median and were mostly too high, most of all in the magnets Fe and FeSn, at 1.7 and 2.6 times the measured."}, "notes": ["BoltzTraP2 interpolated the bands from 171 irreducible k-points. The sums over the Fermi surface are at 300 K, without spin–orbit coupling. The plasma frequency is Drude's, unscreened. All electrons are taken to have one mean free path λ, which isn't calculated. Correlations that make electrons heavier are left out."], "structure": {"cell": {"a": 5.409, "c": 4.181}, "sites": [["Ba", "1a", 0, 0, 0], ["Pd", "2c", "1/3", "2/3", 0], ["Cu", "3g", 0.5, 0, 0.5]], "relaxed_in": "r²SCAN", "starting_structure": "a calculated one from the Alexandria database"}, "values": {"plasma_frequency_eV": 4.83, "rms_fermi_velocity_1e5_m_per_s": 7.38, "resistivity_times_mean_free_path_1e-16_ohm_m2": 16.2, "lowest_plasma_frequency_eV": 4.79, "highest_plasma_frequency_eV": 4.91, "resistivity_times_mean_free_path_along_best_axis_1e-16_ohm_m2": 16.1, "resistivity_times_mean_free_path_along_worst_axis_1e-16_ohm_m2": 16.5}, "ground_state": {"method": "r²SCAN", "program": "dft", "energy_above_hull_meV_per_atom": 88, "magnetic_order": "none"}, "notes_on_the_results": {"notes": ["The plasma frequency is 4.79 eV in the ab plane and 4.91 along c, with a root mean square of 4.83. On their own k-mesh, these sums have 0.29 states per eV and atom at the Fermi level.", "The resistivity times λ is 16.1 × 10⁻¹⁶ Ω m² in the ab plane and 16.5 along c, with a harmonic mean of 16.2."]}, "run_times": {"this_property": ["r²SCAN single point with band energies, 3 runs (6 atoms, 640 k-points): from 12 s (bands at 72 k-points) to 29 s (bands at 320 k-points) on 4 vCPUs (Intel Xeon), summing to 63 s.", "BoltzTraP2, band interpolation and Boltzmann transport, 2 runs (6 atoms, 3 bands): 6 s (171 irreducible k-points) and 7 s (72 irreducible k-points) on 4 vCPUs (AMD EPYC).", "Together these used 5.1 vCPU-minutes."]}}